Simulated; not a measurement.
{"what": "Modifying a surface, as before an etch: added O, on bare Ta(110)", "coverage": "4 O atoms in the cell, which is 4.3 per nm², or 1/3 for each (1×1) cell of the unreconstructed face", "series": "The coverage changes, through 1, 3, 4, 6, 9, 12, 18 and 24 in the cell.", "method": "Plane-wave PAW DFT in our DFT code, with a smooth cutoff centred on 570 eV, a shifted 3×4 mesh, a dipole correction, and Gaussian smearing of 0.2 eV, extrapolated to zero. Slabs and gases were relaxed in r²SCAN+rVV10. RPBE and rev-vdW-DF2 are single points on the r²SCAN+rVV10 structures and lattice, and of those only rev-vdW-DF2 has dispersion. The cell keeps the untreated lattice, so a modified layer can be strained. Energies have no zero-point, thermal or spin–orbit terms, and none is a barrier. Each slab's energy had a search for lower electronic states, spin-polarised ones included. Each gas is the lowest of a few shapes, in each functional's own lowest spin, which needn't be the measured ground state.", "starting_surface": "Ta₆₀, over 92.0 Å². The slab was cut from the bulk crystal, with 5 atomic layers. The lowest 2 are held at the bulk's places.", "search": "Basin hopping with short anneals, on the learned potentials PET-MAD-XS and PET-MAD-S (1.6), which have no spin, tried 7,512 structures, with the added atoms on the surface, in its bonds and beneath it. The surface's own atoms could move, but none was added or lost. A structure didn't count if a molecule had come off, if two like added atoms had bonded, if one lay among the held atoms, or if it stood over 6 Å above the starting top. DFT calculated 16 of them and relaxed 12, with PET-MAD-S choosing the optimiser's steps. DFT ranked them without spin, apart from the few that had a search for lower states. The lowest in this cell needn't be the real surface's form, nor one that it can reach.", "known_errors": "This kind's check against measurements passed for structures, and missed for energies and levels. In r²SCAN+rVV10, 25 bond lengths of adatoms on metals, Si and Ge were off by a mean 1.3% (0.03 Å), and the commonest site was right in all 30 layers, though for I on Ni(100) the lowest structure was a rebuilt one, and not the measured overlayer. It overbound H, O, Cl and I on metals by a mean 12% of the bond to the free atom (0.41 eV in 14 cases, against a mark of 8%), and by 28% in the four with a halogen. On those 14, rev-vdW-DF2 erred by 12% and RPBE by 5%. They take the lowest calculated coverage, which can be below the measured one. In r²SCAN+rVV10, eight changes of a work function, ionisation energy or electron affinity were off by a mean 38% (0.51 eV, against a mark of 25%), and 11 of 12 measured signs were right. The largest error was 87% (2.6 eV), for O on diamond, where the search found a rebuilt layer that the real surface needn't have. Against nine measured enthalpies of reactions among main-group gases, the bare electronic energies were off by a mean 2% (0.16 eV) in r²SCAN+rVV10, 8% in RPBE, 5% in rev-vdW-DF2 and 2% in HSE06. Against four of tungsten's fluorides, which also lack spin–orbit coupling, r²SCAN+rVV10 overbound by a mean 7% (0.9 eV). Removal energies haven't been checked against measurements, and aren't etch rates. They can jump by several eV between coverages, with how well the hole heals. Of about 1,600 whose remaining atoms another calculation also reached, a fifth were over 10% lower with the rest in its lowest known form. RPBE's removal energies can be far below the others'. In one test each on Si, TiN and HfO₂, relaxing the slabs in RPBE at its own volume raised them by 1, 5 and 19% (up to 0.65 eV), which closed under a fifth of that difference. A second search, twice as hard and from another seed, ended over 0.05 eV a cell above or below the first in 3 of 78 plain overlayers, and in 33 of 76 rebuilt layers. Those 33 differed by a median 3% of the mean reaction energy (0.04 eV), and four by over 10%. On the same structures and one k-point, VASP differed from our DFT code by a mean 0.7% in both 173 reaction energies (0.01 eV) and 100 removal energies (0.03 eV).", "lowest_structure_in_r²SCAN+rVV10": "The added atoms lie on the surface, and break none of its back bonds.", "reaction_energies_eV (negative is downhill)": [{"reaction": "1/2 O₂(g) → O(surface)", "mean_from_the_starting_surface": {"r²SCAN+rVV10": -5.4, "RPBE": -4.63, "rev-vdW-DF2": -5.09}, "methods_on_its_sign": "they agree", "mean_from_3_to_4_in_the_cell": {"r²SCAN+rVV10": -5.29, "RPBE": -4.55, "rev-vdW-DF2": -5.02}}, {"reaction": "O(g) → O(surface)", "mean_from_the_starting_surface": {"r²SCAN+rVV10": -8.23, "RPBE": -7.52, "rev-vdW-DF2": -8.17}, "methods_on_its_sign": "they agree"}, {"reaction": "H₂O(g) → O(surface) + H₂(g)", "mean_from_the_starting_surface": {"r²SCAN+rVV10": -2.92, "RPBE": -2.27, "rev-vdW-DF2": -2.67}, "methods_on_its_sign": "they agree"}], "taking_off_an_atom": {"about": "The energy to take one atom of the surface into the gas, alone or with ligands from within 5 Å. PET-MAD-S ranked up to 12 unlike atoms that have enough within that reach, mostly with only their own and the nearest others, and DFT relaxed what the easiest of those left behind. That had no further search, so each value is an upper bound on its reaction's energy in this cell. A lone atom was taken from a modified site. Bonds and moves are net changes, since a like atom can drop into the hole. Only these products were tried.", "from_this_surface": [{"leaves_as": "Ta(g)", "its_unpaired_electrons_in_r²SCAN+rVV10": 3, "energy_eV": {"r²SCAN+rVV10": 9.21, "RPBE": 8.3, "rev-vdW-DF2": 9.02}, "methods_on_the_sign": "they agree", "bonds_cut": {"Ta–Ta": 6, "Ta–O": 1}, "net_bonds_gained_by_the_rest": {"Ta–O": 2}, "atoms_tried": 5, "largest_move_of_the_rest_Å": 1.28}, {"leaves_as": "TaO₂(g)", "its_unpaired_electrons_in_r²SCAN+rVV10": 1, "energy_eV": {"r²SCAN+rVV10": 10.31, "RPBE": 8.01, "rev-vdW-DF2": 9.35}, "methods_on_the_sign": "they agree", "bonds_cut": {"Ta–Ta": 6, "Ta–O": 6}, "its_ligands": "It had none of its 2 ligands, and took 2 from other atoms.", "atoms_tried": 10, "largest_move_of_the_rest_Å": 0.29}], "from_the_starting_surface": [{"leaves_as": "Ta(g)", "its_unpaired_electrons_in_r²SCAN+rVV10": 3, "energy_eV": {"r²SCAN+rVV10": 9.87, "RPBE": 8.85, "rev-vdW-DF2": 9.7}, "methods_on_the_sign": "they agree", "bonds_cut": {"Ta–Ta": 6}, "atoms_tried": 2, "largest_move_of_the_rest_Å": 0.15}]}, "the_modified_layer": {"about": "All in r²SCAN+rVV10, as means over each group. For the surface's own atoms, two numbers are the values before and after the modification. Bonds are judged by distance. A back bond joins two of the starting surface's atoms, other than H and terminal groups, and counts as broken once it's 25% longer or another atom has gone into it. ICOHP (more negative for a stronger covalent bond, and not a bond energy) and the bond order ICOBI come from our DFT code's own, still provisional projection, and compare only between bonds of the same elements. Bader's charges are left out where their basins are in doubt. Löwdin's depend on the projection, and show only trends.", "added_atoms": [{"atoms": "4 O, bonded to 3 Ta", "height_over_those_Å": 1.03, "Bader_charge_e": -1.28, "Löwdin_charge_e": -0.62, "O–Ta": {"length_Å": 2.036, "range_Å": [2.01, 2.1], "ICOHP_eV": -4.86, "ICOBI": 0.6}}], "lowest_and_highest_added_atom_over_the_starting_top_Å": [1.19, 1.24], "mean_distance_to_the_nearest_like_added_atom_Å": {"O": 3.49}, "the_surface's_atoms": [{"atoms": "4 Ta, bonded to 1 O of the added atoms", "rise_Å": 0.08, "Bader_charge_e": [-0.12, 0.22], "change_of_Löwdin_charge_e": 0.19, "back_bonds_an_atom": {"before": 6.0, "kept": 6.0}, "kept_back_bonds": {"to": "Ta", "length_Å": [2.825, 2.829], "ICOHP_eV": [-2.38, -2.23], "ICOBI": [0.576, 0.512]}}, {"atoms": "4 Ta, bonded to 2 O of the added atoms", "rise_Å": 0.24, "Bader_charge_e": [-0.12, 0.79], "change_of_Löwdin_charge_e": 0.5, "back_bonds_an_atom": {"before": 6.0, "kept": 6.0}, "kept_back_bonds": {"to": "Ta", "length_Å": [2.825, 2.935], "ICOHP_eV": [-2.38, -1.72], "ICOBI": [0.576, 0.396]}}], "broken_back_bonds_in_the_cell": 0}, "levels_eV": {"work_function_before_and_after": {"r²SCAN+rVV10": [4.94, 4.38], "RPBE": [4.63, 4.11], "rev-vdW-DF2": [4.93, 4.51]}, "its_change": {"r²SCAN+rVV10": -0.57, "RPBE": -0.52, "rev-vdW-DF2": -0.43}}, "other_structures": {"others_that_r²SCAN+rVV10_relaxed_to_within_0.01_to_0.2_eV_a_cell": 2, "some_with_other_sites_or_bonds (which needn't be the next lowest)": [{"r²SCAN+rVV10_energy_above_this_one_eV_a_cell": 1.32, "added_atoms": "3 O bonded to 3 Ta; 1 O bonded to 6 Ta, with at least one of those over 0.6 Å above it. Broken bonds of the surface's own: 0."}]}, "structure": {"about": "Relaxed in r²SCAN+rVV10, in Cartesian Å, and without its 36 deepest atoms.", "cell": [[10.924, 0.0, 0.0], [-3.972, 8.427, 0.0], [0.0, 0.0, 29.0]], "added": ["O 3.65 3.62 12.44", "O 5.28 0.59 12.44", "O 8.82 0.71 12.39", "O 0.11 3.51 12.39"], "others": ["Ta 9.93 2.11 11.46", "Ta 7.03 0.69 11.45", "Ta 1.90 3.52 11.45", "Ta 4.47 2.11 11.40", "Ta 4.90 4.88 11.30", "Ta 0.06 7.77 11.30", "Ta 7.94 6.32 11.27", "Ta -0.60 5.07 11.26", "Ta 5.57 7.57 11.26", "Ta 7.39 3.55 11.10", "Ta 1.55 0.66 11.10", "Ta 2.48 6.32 11.08", "Ta -1.49 7.04 9.01", "Ta 6.45 5.60 9.00", "Ta 2.99 1.42 8.98", "Ta 3.46 4.21 8.98", "Ta 5.95 2.79 8.98", "Ta 5.47 0.00 8.98", "Ta 4.00 7.01 8.98", "Ta 0.97 5.63 8.98", "Ta -1.99 4.22 8.97", "Ta 6.95 8.42 8.97", "Ta 8.44 1.41 8.95", "Ta 0.49 2.80 8.95"]}, "run_times": ["r²SCAN+rVV10 relaxation of the starting surface in our DFT code, with other functionals' single points (60 atoms): 2,063 s on 32 vCPUs (Intel Xeon).", "r²SCAN+rVV10 relaxations of a gas in our DFT code, with other functionals' single points, 6 runs (1 to 3 atoms): 29 to 800 s each on 8 vCPUs (AMD EPYC).", "relaxations with the treatment undone, on the learned potential PET-MAD-S (1.6): 15 s on 32 vCPUs (AMD EPYC 9755).", "r²SCAN+rVV10 relaxations of the surfaces that products leave behind, in our DFT code, with other functionals' single points, 2 runs (59 to 61 atoms): 3,716 to 4,869 s each on 32 vCPUs (Intel Xeon).", "basin hopping on the learned potentials PET-MAD-XS and PET-MAD-S (1.6), 2 runs (64 atoms): 432 to 655 s each on 16 vCPUs (Intel Xeon).", "r²SCAN+rVV10 relaxations of a coverage's candidates in our DFT code, with other functionals' single points (64 atoms): 7,708 s on 32 vCPUs (Intel Xeon)."]}